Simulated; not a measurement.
{"material": "P6₃/mmc RhTe(10-10) on Pm-3m NbO(100)", "family": "joints between two conductors", "design": {"substrate": "NbO", "film": "RhTe", "fit": 1}, "method": "One abrupt interface between two stoichiometric slabs in vacuum, at 0 K, with the film strained to the substrate. Indices are on the axes of each space group's standard setting. Each crystal was relaxed beforehand in r²SCAN+rVV10 in VASP. The learned potential PET-MAD ranked its faces and endings, and with D3 chose the arrangement, and but for magnetic metals and some other magnets set the film's thinning and inner displacements and each slab's far face, which DFT holds as they are. r²SCAN+rVV10 in our DFT code (PAW, 480 eV, dipole correction) relaxed up to 6 Å on each side of the interface, and the same atoms of each slab alone, for up to three pairs of endings. The values are those of the pair with the highest work of separation less the cost of its two cuts, which is the potential's less what the bare slabs gain in DFT.", "check_against_measurements": {"summary": "The works were compared with published values for 30 pairs. The 6 pairs of solid elements, whose values rest on estimated surface energies, were 0.27 J/m² off (root mean square), but the 24 of a metal on a carbide, nitride or boride, mostly measured as liquid drops and then raised by 28% (the median by which the solid metals' calculated surface energies exceed their liquids' measured surface tensions), were 1.3 J/m² too high on average, and their differences hardly beat predicting none (1.15 against 1.26 J/m²). The work functions of 41 faces, nearly all of elements, were 0.31 eV off, and 0.11 eV too low on average. Works between other compounds, and the distance, are unchecked. About a fifth of the library was added after this comparison: most of its magnets, ordered alloys and semimetals, every crystal of over 24 atoms, and those with Pr, Nd or a noble gas.", "properties": {"work of separation": {"bar": "missed, with an error in a change of 1.18 J/m², against a bar of 0.45 and 1.44 for predicting no change", "least_change_taken_as_resolved": "1.45 J/m²"}, "contact potential": {"bar": "missed, with an error in a change of 0.41 eV, against a bar of 0.30 and 0.82 for predicting no change", "least_change_taken_as_resolved": "0.45 eV"}}}, "warnings": ["Nothing tests how far the two crystals would react in time, or whether this interface could be grown. Other faces, endings or oxygen contents can give very different values."], "caution": "Some of these results are doubtful; see the notes after them.", "substrate": {"formula": "NbO", "space_group": "Pm-3m", "lattice_lengths_A": [4.208, 4.208, 4.208], "face": "(100)", "cells_in_the_ending": 1, "outer_planes_before_relaxing": "Nb₂O, NbO₂ at 2.1 Å", "on_the_relaxed_bare_face": "each element's outermost atom lies at a depth of 0.0 Å for O and 0.3 Å for Nb", "bare_work_function_eV": 3.47}, "film": {"formula": "RhTe", "space_group": "P6_3/mmc", "lattice_lengths_A": [4.006, 4.006, 5.693], "face": "(10-10)", "cells_in_the_ending": 1, "outer_planes_before_relaxing": "Te, Rh₂ at 1.2 Å, Te at 2.3 Å", "on_the_relaxed_bare_face": "each element's outermost atom lies at a depth of 0.0 Å for Te and 1.2 Å for Rh", "note": "The lattice lengths are the unstrained crystal's, and the bare levels the strained film's.", "bare_work_function_eV": 4.81}, "fit": "3 cells of RhTe(10-10) on 4 of NbO(100), with [0001] along [011], in 70.8 Å² and 120 atoms; the film is strained by +4.5% and −0.9% in the plane and −1.7% along its normal", "values": {"work_of_separation_J_per_m2": 2.77, "shortest_distance_across_A": 2.61, "contact_potential_eV": 1.34}, "standard_errors": {}, "definitions": {"work_of_separation_J_per_m2": "The energy to part the interface into two relaxed slabs, with the film still strained.", "shortest_distance_across_A": "The shortest distance between an atom of the substrate and one of the film.", "contact_potential_eV": "The film's work function less the substrate's, on the bare faces that join."}, "search": ["the learned potential PET-MAD, with D3's dispersion, relaxed 32 placings of 2 pairs of endings, and has a work of separation of 2.79 J/m² for this one", "NbO ends, before relaxing and in one cell of its face, in Nb₂O, NbO₂ at 2.1 Å", "RhTe ends, before relaxing and in one cell of its face, in Te, Rh₂ at 1.2 Å, Te at 2.3 Å"], "other_endings": [], "bonding": "shortest distance across 2.61 Å (Rh–Nb, the film's atom first); contacts within 1.17 times their covalent radii and 0.7 Å of both atoms' shortest: Rh–Nb 14.1 per nm² at 2.61–3.14 Å, Te–Nb 11.3 per nm² at 2.85–2.94 Å", "structure": {"cell_A": [[4.208, 4.208, 0.0], [-8.417, 8.417, 0.0], [0.0, 0.0, 38.4]], "symbols": "Nb O O Nb Nb O Nb O O Nb Nb O Nb O O Nb Nb O Nb O O Nb Nb O Nb O O Nb Nb O Nb O O Nb Nb O Nb O O Nb Nb O Nb O O Nb Nb O Nb O O Nb Nb O Nb O O Nb Nb O Nb O O Nb Nb O Nb O O Nb Nb O Te Rh Rh Te Te Rh Rh Te Te Rh Rh Te Te Rh Rh Te Te Rh Rh Te Te Rh Rh Te Te Rh Rh Te Te Rh Rh Te Te Rh Rh Te Te Rh Rh Te Te Rh Rh Te Te Rh Rh Te", "substrate_atoms": 72, "positions_from_the_learned_potential_A": [[-2.11, 6.32, 6.82], [-2.11, 4.21, 6.69], [-4.22, 6.32, 6.69], [-4.21, 6.32, 8.71], [-2.11, 4.2, 8.71], [-4.21, 4.21, 8.88], [-2.11, 6.32, 10.98], [-2.12, 4.22, 10.9], [-4.21, 6.32, 10.9], [-4.11, 6.32, 13.0], [-2.11, 4.31, 13.0], [-0.01, 8.42, 13.04], [-2.09, 6.33, 15.02], [-2.13, 4.2, 15.08], [-4.22, 6.3, 15.08], [-4.25, 6.31, 17.16], [-2.11, 4.16, 17.15], [-0.02, 8.4, 17.21], [-6.31, 6.32, 6.82], [-2.11, 8.42, 6.69], [-4.22, 10.53, 6.69], [-4.21, 10.53, 8.71], [-2.11, 8.41, 8.71], [-4.21, 8.42, 8.88], [-6.32, 6.32, 10.98], [-2.12, 8.42, 10.9], [-4.21, 10.52, 10.9], [-4.31, 10.52, 13.02], [-2.11, 8.32, 13.01], [-4.21, 8.42, 13.04], [-2.13, 10.51, 15.24], [-2.1, 8.42, 15.16], [-4.22, 10.55, 15.17], [-4.09, 10.51, 17.33], [-2.14, 8.5, 17.3], [-4.25, 8.45, 16.99], [2.1, 2.12, 6.82], [-6.32, 8.42, 6.69], [-0.01, 2.11, 6.69], [-0.0, 2.11, 8.71], [-6.32, 8.41, 8.71], [-0.0, 0.01, 8.88], [2.1, 2.11, 10.98], [-6.32, 8.42, 10.9], [-0.01, 2.11, 10.9], [0.09, 2.11, 13.01], [-6.32, 8.51, 13.01], [4.2, 4.21, 13.03], [2.11, 2.11, 15.01], [-6.37, 8.41, 15.11], [-0.01, 2.06, 15.11], [-0.11, 2.1, 17.19], [-6.31, 8.3, 17.19], [4.21, 4.21, 17.37], [-2.11, 2.12, 6.82], [2.1, 4.21, 6.69], [-0.01, 6.32, 6.69], [-0.0, 6.32, 8.71], [2.1, 4.2, 8.71], [-0.0, 4.21, 8.88], [-2.11, 2.11, 10.98], [2.09, 4.22, 10.9], [-0.01, 6.32, 10.9], [-0.1, 6.31, 13.01], [2.1, 4.11, 13.02], [-0.0, 4.21, 13.04], [2.09, 6.29, 15.24], [2.13, 4.2, 15.16], [-0.0, 6.32, 15.16], [0.08, 6.28, 17.3], [2.1, 4.32, 17.33], [0.03, 4.17, 16.99], [-3.04, 11.0, 31.71], [2.98, 2.99, 30.49], [0.76, 0.77, 30.49], [0.46, 3.29, 29.59], [3.97, 3.99, 28.3], [1.51, 4.34, 27.27], [-0.59, 2.23, 27.27], [1.87, 1.89, 26.11], [-3.05, 11.0, 24.96], [2.94, 2.96, 23.85], [0.82, 0.84, 23.72], [0.54, 3.31, 22.75], [3.94, 3.96, 21.48], [-4.1, 9.96, 20.46], [-6.09, 6.39, 19.02], [1.99, 2.02, 19.27], [2.57, 5.39, 31.71], [0.17, 5.8, 30.49], [-2.05, 3.58, 30.49], [-2.34, 6.09, 29.59], [1.17, 6.79, 28.3], [-1.29, 7.14, 27.27], [-3.4, 5.04, 27.27], [-0.94, 4.69, 26.11], [2.57, 5.39, 24.96], [0.11, 5.72, 23.88], [-1.94, 3.6, 23.79], [-2.39, 6.05, 22.79], [1.19, 6.76, 21.58], [1.52, 4.34, 20.47], [-2.02, 2.32, 19.01], [-0.94, 4.77, 19.65], [-0.24, 8.2, 31.71], [-2.63, 8.6, 30.49], [-4.86, 6.38, 30.49], [-5.15, 8.9, 29.59], [-1.64, 9.6, 28.3], [-4.1, 9.95, 27.27], [-6.2, 7.84, 27.27], [-3.75, 7.5, 26.11], [-0.24, 8.2, 24.96], [-2.71, 8.55, 23.88], [-4.84, 6.5, 23.79], [-5.13, 8.98, 22.74], [-1.68, 9.62, 21.59], [-1.27, 7.16, 20.67], [-3.45, 4.98, 20.45], [-3.66, 7.5, 19.65]], "relaxed_positions_A": [[-2.11, 6.32, 6.82], [-2.11, 4.21, 6.69], [-4.22, 6.32, 6.69], [-4.21, 6.32, 8.71], [-2.11, 4.2, 8.71], [-4.21, 4.21, 8.88], [-2.11, 6.32, 10.98], [-2.12, 4.22, 10.9], [-4.21, 6.32, 10.9], [-4.21, 6.31, 12.98], [-2.11, 4.21, 12.98], [-0.01, 8.42, 13.04], [-2.09, 6.33, 15.14], [-2.12, 4.22, 15.07], [-4.21, 6.3, 15.07], [-4.25, 6.29, 17.12], [-2.13, 4.18, 17.12], [-0.01, 8.42, 17.18], [-6.31, 6.32, 6.82], [-2.11, 8.42, 6.69], [-4.22, 10.53, 6.69], [-4.21, 10.53, 8.71], [-2.11, 8.41, 8.71], [-4.21, 8.42, 8.88], [-6.32, 6.32, 10.98], [-2.12, 8.42, 10.9], [-4.21, 10.52, 10.9], [-4.22, 10.53, 13.0], [-2.11, 8.42, 12.99], [-4.22, 8.42, 13.06], [-2.13, 10.51, 15.16], [-2.1, 8.43, 15.13], [-4.21, 10.55, 15.15], [-4.21, 10.53, 17.31], [-2.12, 8.44, 17.23], [-4.23, 8.48, 16.97], [2.1, 2.12, 6.82], [-6.32, 8.42, 6.69], [-0.01, 2.11, 6.69], [-0.0, 2.11, 8.71], [-6.32, 8.41, 8.71], [-0.0, 0.01, 8.88], [2.1, 2.11, 10.98], [-6.32, 8.42, 10.9], [-0.01, 2.11, 10.9], [0.01, 2.1, 12.99], [-6.32, 8.43, 12.99], [4.2, 4.21, 13.05], [2.12, 2.13, 15.14], [-6.34, 8.42, 15.1], [-0.01, 2.08, 15.1], [-0.04, 2.11, 17.17], [-6.31, 8.39, 17.17], [4.2, 4.21, 17.23], [-2.11, 2.12, 6.82], [2.1, 4.21, 6.69], [-0.01, 6.32, 6.69], [-0.0, 6.32, 8.71], [2.1, 4.2, 8.71], [-0.0, 4.21, 8.88], [-2.11, 2.11, 10.98], [2.09, 4.22, 10.9], [-0.01, 6.32, 10.9], [-0.0, 6.31, 12.99], [2.1, 4.2, 13.0], [-0.0, 4.21, 13.06], [2.08, 6.3, 15.16], [2.12, 4.21, 15.15], [-0.0, 6.32, 15.13], [0.01, 6.31, 17.23], [2.1, 4.21, 17.31], [0.05, 4.19, 16.97], [-3.03, 11.01, 31.69], [2.99, 3.0, 30.47], [0.77, 0.77, 30.47], [0.48, 3.29, 29.57], [3.99, 3.99, 28.28], [1.53, 4.34, 27.25], [-0.57, 2.24, 27.25], [1.88, 1.89, 26.09], [-3.03, 11.01, 24.95], [2.94, 2.95, 23.83], [0.83, 0.84, 23.68], [0.55, 3.32, 22.69], [3.93, 3.94, 21.48], [-4.08, 9.92, 20.38], [-6.03, 6.48, 19.02], [2.0, 2.01, 19.25], [2.58, 5.39, 31.69], [0.19, 5.8, 30.47], [-2.03, 3.58, 30.47], [-2.33, 6.1, 29.57], [1.18, 6.8, 28.28], [-1.28, 7.15, 27.25], [-3.38, 5.04, 27.25], [-0.92, 4.69, 26.09], [2.58, 5.4, 24.95], [0.12, 5.74, 23.86], [-1.92, 3.61, 23.8], [-2.4, 6.02, 22.85], [1.25, 6.76, 21.56], [1.49, 4.35, 20.38], [-1.95, 2.4, 19.02], [-0.93, 4.88, 19.6], [-0.22, 8.2, 31.69], [-2.62, 8.61, 30.47], [-4.84, 6.38, 30.47], [-5.13, 8.9, 29.57], [-1.62, 9.6, 28.28], [-4.08, 9.95, 27.25], [-6.19, 7.85, 27.25], [-3.73, 7.5, 26.09], [-0.22, 8.2, 24.95], [-2.69, 8.55, 23.86], [-4.82, 6.5, 23.8], [-5.11, 8.97, 22.69], [-1.66, 9.68, 21.56], [-1.25, 7.18, 20.86], [-3.39, 5.04, 20.57], [-3.55, 7.5, 19.6]], "largest_force_eV_per_A": 0.07}, "notes_on_the_results": {"warnings": ["The joined cell has rearranged, moving an atom of Rh in RhTe by 2.0 Å, and another search could end elsewhere.", "The crystals have begun to react or mix, and the values include that. These atoms have lost at least half of their shortest bonds to their own crystal, and are bonded to the other: 1 Te of RhTe (from Rh to Nb)."]}, "run_times": ["structure search with the learned potential PET-MAD and D3 (120 atoms): 279 s on 16 vCPUs (AMD EPYC).", "r²SCAN+rVV10 relaxation of a slab in our DFT code, 3 runs (48 to 120 atoms): 56 to 680 s each on 16 vCPUs (AMD EPYC).", "r²SCAN+rVV10 single point of a slab in our DFT code, 3 runs (48 to 120 atoms): 79 to 264 s each on 16 vCPUs (AMD EPYC)."]}